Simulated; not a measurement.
{"formula": "MnCr2Se6", "space_group": "C2/m", "property": "surface energy and work function", "of": {"face": "(2 0 -1)", "termination": "3 Se, with MnCr2 at 1.42 Å beneath it as cut"}, "method": {"name": "r²SCAN+rVV10 on a slab", "program": "dft", "known_error": "In our r²SCAN tests on four faces of Fe and Ni, work functions were 0.25 to 1.0 eV too low, and Fe's mean surface energy matched measurement; other magnets' are untested."}, "notes": ["The slab was started in the crystal's magnetic order, and no other was tried at the face.", "The surface stress is rough: in our test on one face of a metal, it went from 0.8 to 1.9 N/m with the mesh and the thickness.", "Layers, chains or molecules can stay where the learned potential left them, with forces under the limit, so the outer atoms' moves are unsure.", "The moments are sizes, for each element's outermost atoms, however deep those lie. Each is within a sphere whose radius is about 0.4 of its atom's shortest bond, so a change in that bond at the face changes the value by that alone.", "The cut breaks no bond between nearest neighbours.", "The slab is bare and stoichiometric. A learned potential (PET-OMat) chose its cut and starting positions, from which r²SCAN+rVV10 relaxed it. A reconstruction may have been missed, and no other thickness was tried.", "The remaining notes are on the crystal's structure and ground state.", "Without a U, r²SCAN+rVV10 can turn an insulating sulfide or selenide with moments into a metal, as r²SCAN did GaV₄S₈ in our tests, though most such metals had no gap in HSE06 either.", "r²SCAN+rVV10 can give a metal moments that are too large, or that the real one lacks, and can choose the wrong order."], "values": {"surface_energy_J_per_m2": 0.25, "cleavage_energy_meV_per_A2": 30.8, "work_function_eV": 5.96, "tensile_surface_stress_averaged_over_directions_N_per_m": 0.7, "outer_atoms_move_out_from_slab_middle_A": {"Se": 0.02}, "moment_within_spheres_of_topmost_atoms_μB": {"Cr": 2.69, "Mn": 3.23}, "their_moment_within_spheres_in_the_crystal_μB": {"Cr": 2.69, "Mn": 3.23}}, "structure": {"cell": {"a": 12.906, "b": 3.535, "c": 8.343, "beta": 104.61}, "sites": [["Mn", "2a", 0, 0, 0], ["Cr", "4i", 0.3315, 0, 0.6628], ["Se", "4i", 0.0285, 0, 0.3052], ["Se", "4i", 0.3072, 0, 0.3591], ["Se", "4i", 0.3628, 0, 0.9713]], "relaxed_in": "r²SCAN+rVV10", "starting_structure": "a calculated one from the Alexandria database", "slab": {"atoms": 18, "thickness_A": 11.4, "surface_cell": {"a": 3.53, "b": 9.34, "gamma": 79.1}}}, "ground_state": {"method": "r²SCAN+rVV10", "program": "dft", "energy_above_hull_meV_per_atom": 17, "magnetic_order": "ferromagnetic"}, "run_times": {"this_property": ["The learned potential PET-OMat, first guess at the structure, which DFT may not use (9 atoms): 10 s on 4 vCPUs (Intel Xeon).", "The learned potential PET-OMat, screening and relaxations of candidate slabs, 2 runs (at most 96 atoms): 1.9 min (1 face) and 4.2 min (14 faces) on 16 vCPUs.", "r²SCAN+rVV10 relaxation in a fixed cell, 2 runs (spin-polarised, cell with vacuum): 49 s (18 atoms, 44 k-points, 4 steps) and 4.2 min (36 atoms, 33 k-points, 5 steps) on 16 vCPUs.", "r²SCAN+rVV10 single point, 4 runs (spin-polarised): from 76 s (9 atoms, 1,344 k-points) to 7.0 min (36 atoms, 64 k-points, cell with vacuum) on 16 vCPUs, summing to 11 min.", "Together these used 6.1 vCPU-hours.", "These runs were for 2 cuts of its faces together."]}}